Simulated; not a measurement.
{"formula": "YO(NO3)", "space_group": "Aem2", "property": "relaxed structure and formation energy", "method": {"name": "r²SCAN+rVV10", "program": "dft", "known_error": "On layered crystals in our tests, it missed measured formation enthalpies by 0.08 eV per atom and volumes by 1.9% on average. Its competing phases and elements may have used any of our builds. Put on one zero, their energies agreed within 0.13 meV per atom in nine of ten, but about one magnetic run in fifty ended in another state."}, "notes": ["The hull is built from a list of measured and predicted phases of these elements, in the same method. Most of those were relaxed by a learned potential and then loosely by DFT, which in a few left the potential's cell as it was.", "In our tests the cohesive energies of 22 transition metals missed by 0.4 eV per atom on average, and a compound carries its elements' errors in proportion.", "A label such as O1 counts that element's sites, in the structure's order.", "The formation energy is relative to hcp Y (ferromagnetic in r²SCAN+rVV10, unlike the real metal; the moments lower that metal by about 40 meV per Y atom), N₂ molecules and O₂ molecules.", "The gap in r²SCAN+rVV10 is typically 20 to 30% too narrow, by our tests."], "structure": {"cell": {"a": 9.506, "b": 5.438, "c": 5.556}, "sites": [["Y", "4c", 0.119, 0.25, 0], ["N", "4c", 0.3471, 0.25, 0.3724], ["O", "4a", 0, 0, 0.2408], ["O", "4c", 0.452, 0.25, 0.489], ["O", "8d", 0.2851, 0.0518, 0.3019]], "relaxed_in": "r²SCAN+rVV10", "before_relaxation": {"source": "a calculated one from the Alexandria database", "space_group": "Aem2", "cell": {"a": 10.646, "b": 5.482, "c": 5.646}, "sites": [["Y", "4c", 0.1069, 0.25, 0], ["N", "4c", 0.3178, 0.25, 0.3553], ["O", "4a", 0, 0, 0.2405], ["O", "4c", 0.4163, 0.25, 0.4611], ["O", "8d", 0.2595, 0.0511, 0.2908]]}}, "values": {"formation_energy_eV_per_atom": -1.863, "energy_above_hull_meV_per_atom": 34, "cohesive_energy_eV_per_atom": 5.29, "band_gap_eV": 3.37, "gap_is_direct": false, "least_direct_gap_eV": 3.44, "density_g_per_cm3": 3.86, "volume_Å3_per_atom": 11.97, "magnetic_order": "none", "dimensions_of_bonding": 2, "is_polar": true, "nearest_neighbours_Å": {"N–O": 1.19, "Y–O": 2.22}, "neighbours": {"Y": "8 O at 2.22 to 2.54 Å [distorted YO₈ cube]", "N": "3 O (1 at 1.19 and 2 at 1.29 Å)", "O1": "4 Y (2 at 2.22 and 2 at 2.28 Å)", "O2": "1 N at 1.19 Å", "O3": "1 N at 1.29 Å and 2 Y at 2.53 and 2.54 Å"}, "shortest_distances_of_other_pairs_Å": {"Y–Y": 3.54}, "lowest_mixture_of_other_formulas": [{"formula": "Y(NO3)3", "space_group": "P2_1/c", "share_of_atoms": 0.722, "formation_energy_eV_per_atom": -1.084, "structure_is_from": "the Materials Project"}, {"formula": "Y2O3", "space_group": "Ia-3", "share_of_atoms": 0.278, "formation_energy_eV_per_atom": -3.922, "structure_is_from": "the Materials Project"}], "energy_above_that_mixture_meV_per_atom": 10}, "notes_on_the_results": {"notes": ["DFT reaches this structure both by itself and after a learned potential has taken the relaxation's first steps. No distortion of lower symmetry was looked for, except any that an order of spins or orbitals brings, so the crystal may be unstable against one.", "Through its 8 O, Y shares edges with 8 Y and 1 N, and corners with 2 N. Through its 3 O, N shares an edge with 1 Y, and corners with 2 Y.", "The strongest bonds, judged by their lengths, form layers, and the shortest contact between those is N–O at 2.86 Å.", "The crystal lies 34 meV per atom above another structure of this formula, one from Alexandria in space group Pcca. That structure has a formation energy of −1.897 eV per atom and 11.4 Å³ per atom, and is listed with 24 atoms in its primitive cell. On its own mesh of k-points, that structure's gap is 3.3 eV in r²SCAN+rVV10.", "No moments survive from a start with parallel spins.", "The band gap is indirect, from the zone-boundary point k = (0, 0, 1) to the zone-boundary point k = (0.5, 0, 1). The least direct gap lies at the zone-boundary point k = (0, 0, 1). Here k is in the reciprocal axes of the conventional cell."]}, "run_times": {"relaxation_and_ground_state": ["The learned potential PET-MAD, first guess at the structure, which DFT may not use (12 atoms): 20 s on 4 vCPUs (AMD EPYC).", "r²SCAN+rVV10 single point, 2 runs (12 atoms, 64 k-points, spin-polarised): 14 to 17 s each on 4 vCPUs (AMD EPYC).", "r²SCAN+rVV10 relaxation, 3 runs (12 atoms): from 11 s (48 k-points, 4 steps) to 30 s (64 k-points, 11 steps) on 4 vCPUs (AMD EPYC), summing to 63 s.", "r²SCAN+rVV10 relaxation (12 atoms, 256 k-points, 2 steps): 5 s on 16 vCPUs (AMD EPYC).", "r²SCAN+rVV10 single point with band energies (12 atoms, 64 k-points, bands at 98 k-points): 8 s on 16 vCPUs (AMD EPYC).", "r²SCAN+rVV10 single point with band energies (12 atoms, 64 k-points, bands at 16 k-points): 12 s on 4 vCPUs (AMD EPYC).", "Together these used 12 vCPU-minutes."]}}